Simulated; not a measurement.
{"formula": "NaCuP2O7", "space_group": "Cc", "property": "spin–orbit splittings at the band edges", "method": {"name": "r²SCAN with spin–orbit coupling", "program": "dft", "known_error": "In our tests on 11 semiconductors with no atom heavier than tellurium, r²SCAN's split-off energies were typically 5% under the measured ones (in Carrier and Wei, arXiv:cond-mat/0403409), while its gaps are usually too narrow, and its spin splittings have had only one test against measurement (Sakano et al., arXiv:1205.3005)."}, "notes": ["The bands, and so the gap, were made self-consistent with spin–orbit coupling, with no atom moved.", "Coordinates of k are in the reciprocal axes of the conventional cell.", "The remaining notes are on the crystal's structure and ground state.", "In our tests on oxides and fluorides of Cu or Ag that is beyond divalent, the gap in r²SCAN was typically 45 to 65% narrower than HSE06's, which may itself be too wide."], "caution": "The crystal's structure or ground state is in some doubt; see the notes after the results.", "structure": {"cell": {"a": 15.682, "b": 5.156, "c": 8.123, "beta": 116.14}, "sites": [["Na", "4a", 0, 0.1427, 0], ["Cu", "4a", 0.2385, 0.0168, 0.2735], ["P", "4a", 0.1412, 0.3636, 0.4454], ["P", "4a", 0.3369, 0.3553, 0.6194], ["O", "4a", 0.059, 0.4616, 0.8847], ["O", "4a", 0.1433, 0.1634, 0.5897], ["O", "4a", 0.1448, 0.223, 0.2796], ["O", "4a", 0.24, 0.4748, 0.0408], ["O", "4a", 0.3327, 0.1843, 0.7709], ["O", "4a", 0.3334, 0.2011, 0.4534], ["O", "4a", 0.4229, 0.4798, 0.193]], "relaxed_in": "r²SCAN", "starting_structure": "a calculated one from the Materials Project"}, "values": {"r²SCAN_gap_without_the_coupling_eV": 1.06, "r²SCAN_gap_with_the_coupling_eV": 1.06, "valence_top_at": "near k = (0, 0.06, 0)", "conduction_bottom_at": "near k = (1, 0.39, 0)", "valence_spin_splitting_meV": 3, "valence_spin_splitting_coefficient_α_eV_Å": "under 0.05", "conduction_spin_splitting_meV": 1}, "ground_state": {"method": "r²SCAN", "program": "dft", "energy_above_hull_meV_per_atom": 55, "magnetic_order": "none"}, "notes_on_the_results": {"notes": ["Without the coupling, the valence edge at Γ has three levels within 234 meV. With it, the second pair of levels there lies 213 meV lower than the first, and the third 237 meV lower. The closest fit to one threefold level has a split-off energy of 19 meV. That doesn't count as a value, since unrelated levels can fit so small an energy by chance.", "Without the coupling, the conduction edge isn't a threefold level that lies clear of the other bands, so it gets no split-off energy.", "Spins at the valence edge: the band's two branches lie 3.3 meV apart. The edge lies 0.068 Å⁻¹ from Γ, where time reversal makes them meet, and under 1 meV higher than the band there. Near Γ they have no splitting that is linear in k, or one with a coefficient under 0.05 eV Å. The fit gives about 0.024, which is too small to be resolved here.", "Spins at the conduction edge: the band's two branches lie within 1 meV of each other. The edge is a valley away from the k-points at which time reversal makes them meet, so it has no linear coefficient.", "The remaining notes are on the crystal's structure and ground state.", "Learned potentials relaxed some other structures of this formula and put them higher, and DFT didn't calculate them, so one may still be lower."]}, "run_times": {"this_property": ["r²SCAN+SOC single point with band energies (22 atoms, 36 k-points, with a search for the band edges over many further k-points): 98 s on 16 vCPUs (Intel Xeon)."]}}